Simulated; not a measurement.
{"formula": "Ac2SbH3", "space_group": "C2/m", "property": "orbital make-up of the electronic states", "method": {"name": "r²SCAN, with Löwdin's projections of the states", "program": "our DFT code", "known_error": "In our tests on 61 crystals, our DFT code and VASP agreed within 0.05 eV on a centre and 1 point on a share nine times in ten, but another choice of orbitals often changes a share by 10 to 60% of itself, and typically moves a centre by 0.1 eV, or by 0.3 for an early metal's d and 0.7 for a metal's p."}, "notes": ["Our DFT code projects the states on free atoms' orbitals, made orthogonal by Löwdin's method, and our own script averages over energy, so counts and shares are approximate.", "A shell's centre is the mean energy of the middle 80% of its filled states, over all its element's atoms, and its marks are the means around their 10% and 90% points. Its count includes its share of the bonds, so a formally empty shell has one too.", "Energies are from the valence-band top, and states are counted down to −12 eV, or −17 for Ac 6d, Sb 5s and Sb 5p. A shell may have gaps between its marks, so its centre is a mean and needn't be a level. Weight in a distant band can pull a mark far out, and the centre too.", "The shares of the highest filled and the lowest empty state are means over any states that are degenerate with them. Those within 0.3 eV can differ, since a flatter band nearby can outweigh that state.", "The rest of the states lies in shells that aren't named, such as most elements' outer s, or in no orbital, as between the atoms. Most metals' empty p shells aren't projected on, so their neighbours' counts and shares take in part of that weight.", "The d shell of Ac is wide enough to take in part of the neighbours' states, so its weight in the filled states can be too high.", "The f shell of Ac is empty in the free atom, so its count is mixed in from other states, and its weight in the filled states depends much on the projection.", "r²SCAN puts the empty f levels of Ac too low, so their share of the lowest empty states can be too high.", "These states are calculated without spin–orbit coupling, which would split Sb 5p.", "The remaining notes are on the crystal's structure and ground state.", "The gap in r²SCAN is typically 20 to 30% too narrow, by our tests."], "structure": {"cell": {"a": 16.527, "b": 4.324, "c": 7.854, "beta": 114.92}, "sites": [["Ac", "4i", 0.0276, 0, 0.2627], ["Ac", "4i", 0.2946, 0, 0.3047], ["Sb", "4i", 0.3689, 0, 0.9525], ["H", "4i", 0.0946, 0, 0.6211], ["H", "4i", 0.1935, 0, 0.4788], ["H", "4i", 0.4362, 0, 0.5808]], "relaxed_in": "r²SCAN", "starting_structure": "a calculated one from the Alexandria database"}, "values": {"filled_shells": {"Ac 6d": {"electrons_per_atom": 1.9, "centre_eV": null, "lower_mark_eV": null, "upper_mark_eV": -0.6}, "Ac 5f": {"electrons_per_atom": 0.4, "centre_eV": -2.22, "lower_mark_eV": -5.9, "upper_mark_eV": -0.5}, "Sb 5s": {"electrons_per_atom": 1.5, "centre_eV": -8.05, "lower_mark_eV": -8.4, "upper_mark_eV": -7.5}, "Sb 5p": {"electrons_per_atom": 3.7, "centre_eV": -1.16, "lower_mark_eV": -2.9, "upper_mark_eV": -0.4}, "H 1s": {"electrons_per_atom": 1.1, "centre_eV": -3.41, "lower_mark_eV": -4.5, "upper_mark_eV": -2.0}}, "shares_within_0.3_eV_of_the_valence_band_top_percent": {"Sb 5p": 60, "Ac 6d": 29, "Ac 5f": 7, "H 1s": 2, "the rest": 2}, "shares_within_0.3_eV_of_the_conduction_band_bottom_percent": {"Ac 6d": 82, "Ac 5f": 9, "Sb 5p": 3, "H 1s": 2, "the rest": 5}, "shares_of_the_highest_filled_state_percent": {"Sb 5p": 63, "Ac 6d": 21, "Ac 5f": 11, "H 1s": 4, "the rest": 1}, "shares_of_the_lowest_empty_state_percent": {"Ac 6d": 79, "Ac 5f": 10, "H 1s": 1, "Sb 5p": 1, "the rest": 8}}, "ground_state": {"method": "r²SCAN", "program": "our DFT code", "energy_above_hull_meV_per_atom": 21, "magnetic_order": "none"}, "notes_on_the_results": {"notes": ["Part of Ac 6d lies far down, among the s bands, which pull its lower mark down to −7.1 eV, and can pull its centre too, which comes out at −2.73 eV, so neither is given as a value."]}, "run_times": {"this_property": ["Our DFT code, r²SCAN single point with density of states (12 atoms, 144 k-points, 1,352-point k-mesh for the density of states): 79 s on 16 vCPUs (Intel Xeon)."]}}